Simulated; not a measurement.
{"formula": "CsSrAsS4", "space_group": "P2_1/m", "property": "effective masses", "method": {"name": "r²SCAN+rVV10 without spin–orbit coupling or phonons, as the bare bands' conductivity masses, averaged over each edge's carriers at 300 K", "program": "The DFT code and BoltzTraP2 26.3.1", "known_error": "In our tests against HSE06 with spin–orbit coupling, r²SCAN's mean masses were 8% off for the electrons of 12 semiconductors and 13% off for the holes of nine, which were mostly too light."}, "notes": ["A carrier's mass is the harmonic mean over directions.", "The distance to the next band is the least at one k-point, among the states within 0.1 eV of the edge.", "Values are capped at 50 mₑ. A heavier mass is only rough, and the interpolation's noise can make it far too light.", "Coordinates of k are in the reciprocal axes of the conventional cell.", "The remaining notes are on the crystal's structure and ground state.", "The gap in r²SCAN+rVV10 is typically 20 to 30% too narrow, by our tests."], "structure": {"cell": {"a": 6.689, "b": 6.866, "c": 9.415, "beta": 108.91}, "sites": [["Cs", "2e", 0.2138, 0.25, 0.4286], ["Sr", "2e", 0.2679, 0.25, 0.9546], ["As", "2e", 0.6951, 0.25, 0.816], ["S", "2e", 0.8814, 0.25, 0.0529], ["S", "2e", 0.8909, 0.25, 0.6736], ["S", "4f", 0.5115, 0.4981, 0.2242]], "relaxed_in": "r²SCAN+rVV10", "starting_structure": "a calculated one from the Alexandria database"}, "values": {"electron_mass_mₑ": 0.85, "electron_masses_by_direction_mₑ": {"along b": 0.51, "normal to the ab plane": 1.1, "along a": 1.5}, "electron_density_of_states_mass_mₑ": 0.87, "effective_density_of_conduction_states_at_300_K_per_cm3": 2e+19, "conduction_bottom_at": "zone-boundary point k = (0.5, 0, 0)", "distance_to_the_next_conduction_band_eV": 0.25, "hole_mass_mₑ": 1.4, "hole_masses_by_direction_mₑ": {"along b": 0.5, "at 3° from a": 13, "at 3° from the normal to the ab plane": "over 50"}, "hole_density_of_states_mass_mₑ": 4.4, "effective_density_of_valence_states_at_300_K_per_cm3": 2.3e+20, "valence_top_at": "zone-boundary point k = (0.5, 0, 0)", "distance_to_the_next_valence_band_eV": 0.03}, "ground_state": {"method": "r²SCAN+rVV10", "program": "dft", "energy_above_hull_meV_per_atom": 0, "magnetic_order": "none"}, "notes_on_the_results": {"notes": ["Holes, whose edge lies at the zone-boundary point k = (0.5, 0, 0): 0.50 mₑ along b, 13.1 at 3° from a and 57 at 3° from the normal to the ab plane, with a harmonic mean of 1.43. Their density-of-states mass, with all bands and valleys, is 4.38 mₑ. At the edge's own wavevector, the next band lies 0.15 eV lower. Among the states within 0.1 eV of the edge, that vertical distance falls to about 0.03 eV."]}, "run_times": {"this_property": ["r²SCAN+rVV10 single point with band energies, 5 runs (14 atoms, 24 k-points): from 12 s (bands at 251 k-points) to 22 s (bands at 320 k-points) on 16 vCPUs (AMD EPYC), summing to 80 s.", "BoltzTraP2, band interpolation and Boltzmann transport (14 atoms, 8 bands, 467 irreducible k-points): 5 s on 4 vCPUs (Intel Xeon).", "Together these used 22 vCPU-minutes."]}}